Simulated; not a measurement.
{"formula": "Rb6Te2O9", "space_group": "C2/c", "property": "electric field gradients and quadrupole couplings", "method": {"name": "r²SCAN", "program": "dft", "known_error": "In our tests on 74 crystals, 83 quadrupole couplings of various elements lay typically 10% from the measured ones, and within 25% four times in five, though small ones can be far off."}, "notes": ["The gradients are for atoms at rest. Vzz is the tensor's principal value of largest size. A coupling is the size of eQVzz/h, for the isotope's tabulated quadrupole moment Q (Stone, IAEA, INDC(NDS)-0833, 2021). A site's number counts its element's sites in the structure's order.", "Spin–orbit coupling is left out, which can move the gradients at and beside Te. In our tests it moved some heavy elements' by next to nothing, and Bi's in Bi₂Se₃ by over half.", "The remaining notes are on the crystal's structure and ground state.", "The gap in r²SCAN is typically 20 to 30% too narrow, by our tests."], "caution": "Some of these results are doubtful; see the notes after them.", "values": {"sites": {"Rb1": {"Vzz_1e21_V_per_m2": 3.75, "asymmetry": 0.78, "Vzz_axis": "at 66° to its shortest bond (to O)", "isotope": "87Rb", "quadrupole_coupling_size_MHz": 12.1, "highest_NQR_line_MHz": 6.65}, "Rb2": {"Vzz_1e21_V_per_m2": -7.06, "asymmetry": 0.44, "Vzz_axis": "at 26° to its shortest bond (to O)", "isotope": "87Rb", "quadrupole_coupling_size_MHz": 22.8, "highest_NQR_line_MHz": 11.7}, "Rb3": {"Vzz_1e21_V_per_m2": 5.27, "asymmetry": 0.91, "Vzz_axis": "at 75° to its shortest bond (to O)", "isotope": "87Rb", "quadrupole_coupling_size_MHz": 17.0, "highest_NQR_line_MHz": 9.61}, "Te1": {"Vzz_1e21_V_per_m2": -4.28, "asymmetry": 0.68}, "Te2": {"Vzz_1e21_V_per_m2": -0.82, "asymmetry": 0.95}, "O1": {"Vzz_1e21_V_per_m2": 12.9, "asymmetry": 0.7, "isotope": "17O", "quadrupole_coupling_size_MHz": 7.98, "highest_NQR_line_MHz": 2.22}, "O2": {"Vzz_1e21_V_per_m2": 12.4, "asymmetry": 0.1, "isotope": "17O", "quadrupole_coupling_size_MHz": 7.69, "highest_NQR_line_MHz": 2.3}, "O3": {"Vzz_1e21_V_per_m2": 14.4, "asymmetry": 0.02, "isotope": "17O", "quadrupole_coupling_size_MHz": 8.91, "highest_NQR_line_MHz": 2.67}, "O4": {"Vzz_1e21_V_per_m2": 14.5, "asymmetry": 0.02, "isotope": "17O", "quadrupole_coupling_size_MHz": 8.96, "highest_NQR_line_MHz": 2.69}, "O5": {"Vzz_1e21_V_per_m2": 12.5, "asymmetry": 0.52, "isotope": "17O", "quadrupole_coupling_size_MHz": 7.74, "highest_NQR_line_MHz": 2.21}}}, "structure": {"cell": {"a": 12.056, "b": 12.694, "c": 11.035, "beta": 123.1}, "sites": [["Rb", "8f", 0.1275, 0.1502, 0.4752], ["Rb", "8f", 0.132, 0.3975, 0.0291], ["Rb", "8f", 0.2201, 0.3614, 0.7619], ["Te", "4e", 0, 0.3759, 0.25], ["Te", "4e", 0, 0.8965, 0.25], ["O", "4e", 0, 0.5247, 0.25], ["O", "8f", 0.0998, 0.3786, 0.4584], ["O", "8f", 0.1024, 0.0191, 0.7154], ["O", "8f", 0.1059, 0.1858, 0.9078], ["O", "8f", 0.132, 0.2926, 0.256]], "relaxed_in": "r²SCAN", "starting_structure": "a calculated one from the Materials Project"}, "ground_state": {"method": "r²SCAN", "program": "dft", "energy_above_hull_meV_per_atom": 0, "magnetic_order": "none"}, "notes_on_the_results": {"notes": ["Where the asymmetry is near 1, Vzz's sign and axis say little."]}, "run_times": {"this_property": ["r²SCAN single point with electric field gradients (34 atoms, 60 k-points): 17 s on 16 vCPUs (AMD EPYC)."]}}